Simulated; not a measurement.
{"formula": "CuInS2", "space_group": "I-42d", "property": "the optical frequencies, with the atoms that move in each", "method": {"name": "lattice dynamics at Γ, starting from the crystal as relaxed in AM05", "program": "VASP 6.6.1", "run_in": "AM05", "as_run": ["VASP calculated the vibrations at Γ from displacements in AM05, for the relaxed crystal."], "in_general": "The harmonic frequencies at the zone centre of the primitive cell are calculated in the ground state's own method and magnetic order, for a metal or an insulator. They leave out the longitudinal shift, anharmonicity and the rest of the zone, so they can't show that a crystal is stable. Against 15 or more crystals' measurements, r²SCAN's and HSE06's highest frequency was typically 2 or 3% off, more if soft. Our DFT code gives the force constants, or VASP the forces on displaced atoms, from which our own scripts take them. The scripts impose the crystal's symmetry and the acoustic sum rule, and find the modes."}, "notes": ["VASP calculated the vibrations at Γ from displacements in AM05, for the relaxed crystal."], "values": {"lowest_optical_vibration_at_Γ_in_cm⁻¹": 74, "highest_vibration_at_Γ_without_the_longitudinal_shift_in_cm⁻¹": 316}, "structure": {"cell": {"a": 5.498, "c": 11.056}, "sites": [["Cu", "4a", 0, 0, 0], ["In", "4b", 0, 0, 0.5], ["S", "8d", 0.2185, 0.25, 0.125]], "relaxed_in": "AM05", "starting_structure": "a measured one from the Crystallography Open Database"}, "notes_on_the_results": {"notes": ["Optical vibrations at Γ in cm⁻¹, each with the element that has the largest share of its kinetic energy: 74 (×2, 51% Cu), 81 (51% Cu), 86 (×2, 53% In), 94 (48% In), 143 (×2, 70% Cu), 156 (58% Cu), 238 (72% S), 247 (×2, 76% S), 283 (100% S), 283 (100% S), 292 (×2, 83% S), 303 (×2, 86% S), 306 (100% S), 312 (89% S), 316 (88% S). In a polar crystal these are the transverse frequencies.", "Each element's frequency in cm⁻¹, if one of its atoms moved in every primitive cell, all in step, with the other atoms held, as a root mean square over sites and directions: Cu 129, In 143 and S 269. The root mean square of all the frequencies at Γ, with the three acoustic ones as zero, is 213 cm⁻¹."]}, "run_times": {"this_calculation": ["VASP, AM05 forces in one displaced cell for Γ phonons, 7 runs (8 atoms, 600 k-points): 2.5 to 5.8 min each on 16 vCPUs, summing to 29 min."]}}